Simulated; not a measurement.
{"formula": "Y2Ni3Al9", "space_group": "C2/c", "property": "relaxed structure and formation energy", "method": {"name": "r²SCAN", "program": "dft", "known_error": "On alloys and other crystals with few anions or none in our tests, it missed measured formation enthalpies by 0.05 eV per atom and volumes by 1.5% on average. Its competing phases and elements may have used any of our builds. Put on one zero, their energies agreed within 0.13 meV per atom in nine of ten, but about one magnetic run in fifty ended in another state."}, "notes": ["A learned potential took the relaxation's first steps, and DFT finished it. No distortion of lower symmetry was looked for, except any that an order of spins or orbitals brings, so the crystal may be unstable against one.", "The hull is built from a list of measured and predicted phases of these elements, in the same method. Most of those were relaxed by a learned potential and then loosely by DFT, which in a few left the potential's cell as it was.", "In our tests the cohesive energies of 22 transition metals missed by 0.4 eV per atom on average, and a compound carries its elements' errors in proportion.", "The states at the Fermi level are averaged over about 0.1 eV.", "A label such as Ni1 counts that element's sites, in the structure's order.", "The formation energy is relative to hcp Y (ferromagnetic in r²SCAN, unlike the real metal; the moments lower that metal by about 40 meV per Y atom), ferromagnetic fcc Ni and fcc Al."], "values": {"formation_energy_eV_per_atom": -0.588, "energy_above_hull_meV_per_atom": 14, "cohesive_energy_eV_per_atom": 4.48, "band_gap_eV": 0.0, "states_at_fermi_level_per_eV_per_atom": 0.43, "unenhanced_sommerfeld_coefficient_mJ_per_K2_per_mol_of_atoms": 1.01, "density_g_per_cm3": 4.5, "volume_Å3_per_atom": 15.72, "magnetic_order": "none", "dimensions_of_bonding": 3, "is_polar": false, "nearest_neighbours_Å": {"Ni–Al": 2.47, "Y–Al": 2.94}, "neighbours": {"Y": "11 Al at 2.94 to 3.09 Å", "Ni1 and Ni2": "8 Al at 2.47 to 2.57 Å", "Al1": "2 Ni at 2.49 Å, 6 Al (2 at 2.72, 2 at 2.75 and 2 at 2.88 Å) and 2 Y at 3.03 Å", "Al2 and Al5": "3 Ni at 2.49 to 2.57 Å, 5 Al at 2.69 to 2.79 Å and 3 Y at 2.94 to 3.01 Å", "Al3": "3 Ni (1 at 2.50 and 2 at 2.56 Å), 8 Al at 2.64 to 3.17 Å and 2 Y at 3.08 and 3.09 Å", "Al4": "2 Ni at 2.47 and 2.51 Å, 8 Al at 2.72 to 3.16 Å and 2 Y at 2.99 and 3.05 Å [distorted icosahedron]"}, "shortest_distances_of_other_pairs_Å": {"Y–Ni": 3.34}, "lowest_mixture_of_other_formulas": [{"formula": "YNiAl4", "space_group": "Cmcm", "share_of_atoms": 0.429, "formation_energy_eV_per_atom": -0.582, "structure_is_from": "the Materials Project"}, {"formula": "Ni2Al3", "space_group": "P-3m1", "share_of_atoms": 0.357, "formation_energy_eV_per_atom": -0.64, "structure_is_from": "the Materials Project"}, {"formula": "YAl2", "space_group": "Fd-3m", "share_of_atoms": 0.214, "formation_energy_eV_per_atom": -0.581, "structure_is_from": "the Materials Project"}], "energy_above_that_mixture_meV_per_atom": 14}, "structure": {"cell": {"a": 12.895, "b": 7.388, "c": 10.183, "beta": 114.87}, "sites": [["Y", "8f", 0.1698, 0.0842, 0.25], ["Ni", "4c", 0.25, 0.25, 0], ["Ni", "8f", 0.0855, 0.2437, 0.5007], ["Al", "4e", 0, 0.3675, 0.25], ["Al", "8f", 0.06, 0.0811, 0.9293], ["Al", "8f", 0.0991, 0.4145, 0.0459], ["Al", "8f", 0.1051, 0.3136, 0.7475], ["Al", "8f", 0.2268, 0.4167, 0.4315]], "relaxed_in": "r²SCAN", "before_relaxation": {"source": "a calculated one from the Alexandria database", "space_group": "C2/c", "cell": {"a": 12.961, "b": 7.436, "c": 10.278, "beta": 114.84}, "sites": [["Y", "8f", 0.1695, 0.084, 0.2501], ["Ni", "4c", 0.25, 0.25, 0], ["Ni", "8f", 0.085, 0.2446, 0.5005], ["Al", "4e", 0, 0.3677, 0.25], ["Al", "8f", 0.0601, 0.0812, 0.9296], ["Al", "8f", 0.1003, 0.4147, 0.0493], ["Al", "8f", 0.1055, 0.3129, 0.748], ["Al", "8f", 0.227, 0.4164, 0.4313]]}}, "notes_on_the_results": {"notes": ["Another structure of this formula, one built by analogy with a form of Y₂Co₃Al₉, in space group Cmcm, lies 1 meV per atom below the crystal, which counts as a tie, and has nearly the same volume.", "No lower state came from starting with parallel or opposed spins."]}, "run_times": {"relaxation_and_ground_state": ["The learned potential PET-OMat, first guess at the structure, which DFT may not use (28 atoms): 8 s on 4 vCPUs (AMD EPYC).", "r²SCAN single point, 13 runs: from 8 s (28 atoms, 72 k-points, light settings) to 32 s (28 atoms, 72 k-points, spin-polarised, light settings) on 16 vCPUs (AMD EPYC), summing to 4.2 min.", "r²SCAN relaxation (28 atoms, 100 k-points, 5 steps): 17 s on 16 vCPUs (AMD EPYC).", "r²SCAN single point with band energies (28 atoms, 108 k-points, bands at 168 k-points): 28 s on 16 vCPUs (AMD EPYC).", "Together these used 81 vCPU-minutes."]}}